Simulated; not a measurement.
{"material": "amorphous SiO₂/largely crystalline HfO₂ with an oxide layer of 75% V and 25% Lu", "family": "dipole layers between amorphous silica and largely crystalline hafnia", "design": {"dopant": "Lu", "codopant": "V", "share": 75}, "added_cations_1e14_per_cm2": {"Lu": 1.81, "V": 5.44}, "method": "Learned potentials made this structure. NEP89 quenched the two films, and PET-MAD relaxed them, and then, with every mass set to 25 u, melted the middle of the stack at 5000 K, held it at 3200 K for 4.5 ps, cooled it to 1400 K in 9 ps and then to 100 K, and relaxed it. r²SCAN at 500 eV (PAW, Γ point, dipole correction) then relaxed it for up to 12 steps, towards 0.12 eV/Å. Atoms tagged 0 stayed where the potentials put them, and those tagged 2 moved as one body. The undoped stacks' and crystalline oxides' values were calculated beforehand in the DFT code, with the same PAW files. A threshold shift is the vacuum step of a blank, which is the same stack with a layer of HfO₂, less this stack's.", "check_against_measurements": "This method missed its check: for six elements, differences between mean shifts were 0.32 V off, where 0.25 was allowed and predicting no change gives 0.44. That supports a large change's direction, and not its size. The other quantities are unchecked. No measured shift was compared for Lu. No measured shift was compared for V.", "limits": "There is no silicon channel, gate metal or fixed charge, and the layer was put at the interface by hand. The potentials have no explicit long-range electrostatics. PET-MAD's energies favour large dipoles more than r²SCAN's do, so it probably exaggerates differences between layers. The slab's free faces can set its gap. The melt's height is fixed by an assumed volume for each oxide, which the added thickness mostly repeats.", "note": "This is one small glass. Its step scatters from glass to glass by 0.6 to 1.2 V, depending on the layer, so only the mean of many is a prediction. A state's shares are as the DFT code divides it among the atoms, and another division would give other shares.", "zero_of_the_shifts": "The blank only adds HfO₂ to HfO₂, which should shift nothing, yet its vacuum step lies 0.26 ± 0.05 V from that of the stack with no layer, for an unknown cause. So the zero of these shifts is unsure by about that much, and those from the blank were mostly more negative than the measured ones. This layer's mean shift is negative from the blank and positive from the stack with no layer, so the calculation doesn't show which way it moves a threshold.", "threshold_shift_of_all_cells_V": {"mean": -0.112, "standard_error": 0.066, "cells": 127, "mean_from_the_stack_with_no_layer": 0.15}, "r2SCAN": {"vacuum_step_hafnia_less_silica_eV": -2.498, "slab_gap_eV": 1.768, "highest_filled_state_shares": {"O": 0.94, "Si": 0.04, "Hf": 0.0, "Lu": 0.01, "V": 0.0}, "lowest_empty_state_shares": {"O": 0.27, "Si": 0.0, "Hf": 0.03, "Lu": 0.01, "V": 0.69}, "threshold_shift_V": 0.91, "largest_force_left_eV_per_angstrom": 0.057, "dopants": {"Lu": {"effective_coordination_number": 5.81, "oxygen_bond_angstrom": 2.223, "share_of_its_oxygens_on_Si": 0.46, "share_of_its_oxygens_on_Hf": 0.31}, "V": {"effective_coordination_number": 3.89, "oxygen_bond_angstrom": 1.723, "share_of_its_oxygens_on_Si": 0.22, "share_of_its_oxygens_on_Hf": 0.57}}, "Si_O_Si_bridges": 44, "oxygens_on_one_Si": 9, "O_O_bonds": 0}, "structure_from_the_learned_potentials": {"cell_angstrom": [10.5, 10.5, 30.0], "elements": "O Si O O Si O O O O O O O Si Si O O Si Si O O Si O O O O O O Si Si O Si Si O Si Si Si O Si O O O Si Si O O O O O Si Si O O Si Si O O O O O O Si O O O O Si O O O O Si O O O O Hf O O Hf O O O O O O O Hf O O O O O O Hf O O O O Hf O O O Hf Hf O O Hf Hf O O O O O O O O Hf O Hf O Hf Hf O Hf O Hf O Hf O Hf Hf O Hf O O Hf O Hf Hf O O Hf O Hf O O O O O O O O Lu V Lu O O O O V V V O O V O O O O V", "tags": "11101010001001110000010010011111101100010101111100010010000101001011001012222211221111222121212211221211112221111112122212222121211121212221121111111111111111111111111111", "positions_angstrom": [[2.033, 5.31, 10.314], [1.749, 6.712, 11.076], [10.33, 1.519, 10.758], [10.174, 3.996, 5.382], [6.278, 1.538, 11.951], [6.128, 1.006, 5.86], [5.739, 1.532, 10.391], [4.032, 7.667, 8.483], [0.287, 7.834, 7.698], [8.171, 8.088, 8.048], [0.934, 3.367, 12.226], [9.475, 1.37, 5.773], [5.433, 10.312, 6.754], [2.95, 4.138, 9.657], [9.779, 8.501, 10.044], [8.82, 9.976, 11.694], [9.619, 8.668, 8.448], [2.504, 10.096, 7.016], [2.319, 4.42, 5.76], [2.261, 8.677, 6.214], [0.765, 8.012, 6.154], [6.735, 6.866, 10.064], [1.303, 0.606, 6.643], [10.314, 9.224, 5.543], [7.913, 7.23, 12.36], [5.412, 8.695, 6.437], [7.575, 3.194, 5.684], [0.494, 2.871, 13.697], [3.967, 8.285, 12.257], [4.204, 4.014, 10.675], [6.59, 6.728, 11.668], [8.83, 0.95, 10.971], [10.131, 4.042, 9.975], [4.936, 7.294, 7.179], [4.854, 4.137, 12.147], [0.592, 2.94, 10.681], [6.409, 2.52, 7.986], [6.594, 1.3, 9.048], [6.242, 6.45, 7.626], [1.966, 2.841, 9.81], [8.523, 5.543, 8.606], [10.08, 8.554, 11.712], [10.264, 0.127, 6.427], [8.107, 0.996, 9.515], [3.628, 0.441, 16.01], [3.007, 6.972, 12.113], [5.965, 5.299, 12.093], [5.54, 7.848, 12.348], [9.132, 2.937, 6.09], [0.816, 5.0, 6.014], [6.099, 10.469, 8.237], [1.876, 7.764, 9.88], [6.217, 2.586, 6.361], [9.75, 4.507, 8.48], [8.058, 9.367, 15.311], [9.269, 3.171, 7.695], [0.504, 5.069, 7.612], [4.152, 6.164, 6.303], [0.719, 6.55, 5.45], [3.872, 9.103, 10.844], [3.755, 4.588, 6.533], [0.336, 7.006, 11.781], [2.544, 9.824, 8.608], [3.454, 4.271, 8.097], [9.391, 6.422, 15.412], [7.463, 6.754, 8.619], [5.52, 2.775, 12.652], [7.891, 1.903, 11.901], [3.888, 0.28, 6.613], [4.923, 3.544, 6.035], [3.144, 8.618, 9.465], [9.679, 10.195, 7.89], [9.474, 2.275, 19.062], [2.73, 2.456, 22.598], [0.004, 2.447, 22.793], [4.134, 7.697, 23.088], [2.762, 0.699, 24.549], [8.014, 0.699, 24.549], [0.02, 4.295, 19.098], [8.707, 4.202, 20.805], [10.498, 5.944, 22.797], [8.008, 4.198, 24.564], [0.956, 3.853, 20.787], [9.132, 5.977, 18.998], [3.365, 8.35, 16.603], [3.968, 7.786, 20.924], [9.381, 4.194, 23.088], [2.758, 4.196, 24.558], [0.324, 0.692, 24.608], [5.663, 9.252, 15.511], [2.722, 5.942, 22.601], [9.843, 3.94, 14.213], [7.972, 5.942, 22.603], [7.866, 6.124, 20.497], [7.981, 2.458, 22.602], [0.005, 9.442, 22.789], [6.131, 7.722, 17.488], [9.183, 0.74, 21.023], [1.472, 2.447, 24.18], [8.011, 7.695, 24.554], [9.592, 9.73, 19.126], [5.57, 7.702, 24.618], [9.879, 8.469, 15.373], [4.804, 4.125, 18.995], [1.416, 5.396, 15.669], [6.096, 5.563, 19.669], [4.134, 4.198, 23.088], [6.723, 2.45, 24.185], [5.251, 9.446, 22.796], [6.704, 0.55, 20.577], [6.352, 2.756, 19.279], [3.818, 3.584, 16.194], [4.289, 9.454, 19.023], [3.948, 3.945, 20.708], [6.755, 10.292, 17.964], [0.32, 7.695, 24.613], [5.049, 7.441, 19.227], [5.574, 0.698, 24.61], [9.386, 7.693, 23.085], [5.567, 4.198, 24.617], [8.07, 9.503, 20.545], [4.14, 0.7, 23.084], [2.759, 7.695, 24.555], [6.718, 5.947, 24.188], [5.255, 2.451, 22.795], [7.951, 2.324, 20.49], [5.248, 5.95, 22.802], [2.807, 9.418, 20.495], [2.729, 9.445, 22.6], [10.323, 7.649, 18.71], [2.385, 6.653, 17.037], [1.6, 3.127, 18.477], [1.471, 9.442, 24.18], [0.627, 0.722, 17.556], [7.981, 9.445, 22.601], [2.402, 2.596, 20.39], [0.317, 4.194, 24.614], [9.391, 0.694, 23.083], [6.721, 9.447, 24.182], [3.898, 0.778, 20.876], [1.106, 5.949, 18.532], [1.467, 5.942, 24.184], [9.202, 7.742, 20.907], [5.233, 0.758, 19.226], [0.911, 9.574, 11.935], [1.4, 8.432, 19.641], [2.418, 0.826, 13.305], [6.763, 7.976, 20.208], [3.738, 4.392, 13.356], [1.383, 0.726, 20.117], [9.661, 8.547, 13.41], [8.67, 8.31, 17.386], [2.353, 1.993, 16.748], [3.994, 9.41, 15.405], [7.414, 9.145, 13.219], [10.379, 1.377, 13.676], [3.619, 8.978, 13.699], [0.979, 9.684, 14.965], [3.66, 6.002, 15.464], [1.057, 0.022, 13.419], [3.111, 4.503, 14.968], [7.108, 8.984, 16.904], [9.832, 4.169, 16.999], [6.087, 0.161, 12.704], [10.179, 4.958, 15.579], [3.912, 2.196, 18.604], [0.707, 7.865, 16.912], [1.681, 3.028, 14.849], [3.909, 5.933, 18.323], [10.464, 0.756, 19.056]]}, "structure_after_r2SCAN": {"cell_angstrom": [10.5, 10.5, 30.0], "elements": "O Si O O Si O O O O O O O Si Si O O Si Si O O Si O O O O O O Si Si O Si Si O Si Si Si O Si O O O Si Si O O O O O Si Si O O Si Si O O O O O O Si O O O O Si O O O O Si O O O O Hf O O Hf O O O O O O O Hf O O O O O O Hf O O O O Hf O O O Hf Hf O O Hf Hf O O O O O O O O Hf O Hf O Hf Hf O Hf O Hf O Hf O Hf Hf O Hf O O Hf O Hf Hf O O Hf O Hf O O O O O O O O Lu V Lu O O O O V V V O O V O O O O V", "tags": "11101010001001110000010010011111101100010101111100010010000101001011001012222211221111222121212211221211112221111112122212222121211121212221121111111111111111111111111111", "positions_angstrom": [[2.132, 5.275, 10.355], [1.824, 6.691, 11.062], [10.361, 1.531, 10.721], [10.174, 3.996, 5.382], [6.321, 1.529, 11.944], [6.128, 1.006, 5.86], [5.758, 1.52, 10.402], [4.032, 7.667, 8.483], [0.287, 7.834, 7.698], [8.171, 8.088, 8.048], [1.058, 3.377, 12.122], [9.475, 1.37, 5.773], [5.433, 10.312, 6.754], [3.0, 4.105, 9.636], [9.801, 8.472, 10.032], [8.886, 10.005, 11.654], [9.619, 8.668, 8.448], [2.504, 10.096, 7.016], [2.319, 4.42, 5.76], [2.261, 8.677, 6.214], [0.765, 8.012, 6.154], [6.782, 6.903, 10.076], [1.303, 0.606, 6.643], [10.314, 9.224, 5.543], [7.966, 7.186, 12.417], [5.412, 8.695, 6.437], [7.575, 3.194, 5.684], [0.621, 2.92, 13.592], [4.055, 8.29, 12.194], [4.311, 3.947, 10.577], [6.668, 6.711, 11.668], [8.859, 0.97, 10.932], [10.164, 4.058, 9.97], [4.936, 7.294, 7.179], [4.946, 4.104, 12.04], [0.64, 2.938, 10.608], [6.409, 2.52, 7.986], [6.594, 1.3, 9.048], [6.242, 6.45, 7.626], [2.006, 2.815, 9.741], [8.523, 5.543, 8.606], [10.202, 8.568, 11.639], [10.264, 0.127, 6.427], [8.117, 1.016, 9.495], [3.94, 0.552, 15.815], [3.061, 7.006, 12.112], [6.051, 5.264, 12.036], [5.607, 7.828, 12.314], [9.132, 2.937, 6.09], [0.816, 5.0, 6.014], [6.099, 10.469, 8.237], [1.917, 7.735, 9.864], [6.217, 2.586, 6.361], [9.75, 4.507, 8.48], [8.348, 9.591, 15.208], [9.269, 3.171, 7.695], [0.504, 5.069, 7.612], [4.152, 6.164, 6.303], [0.719, 6.55, 5.45], [3.924, 9.113, 10.803], [3.755, 4.588, 6.533], [0.412, 7.004, 11.759], [2.544, 9.824, 8.608], [3.454, 4.271, 8.097], [9.57, 6.547, 15.238], [7.463, 6.754, 8.619], [5.57, 2.77, 12.658], [7.927, 1.911, 11.885], [3.888, 0.28, 6.613], [4.923, 3.544, 6.035], [3.159, 8.623, 9.446], [9.679, 10.195, 7.89], [9.72, 2.411, 18.713], [2.973, 2.615, 22.22], [0.248, 2.607, 22.415], [4.377, 7.857, 22.71], [3.006, 0.858, 24.171], [8.257, 0.859, 24.172], [0.265, 4.428, 18.822], [8.975, 4.34, 20.466], [10.741, 6.104, 22.419], [8.251, 4.358, 24.186], [1.228, 4.003, 20.488], [9.39, 6.093, 18.694], [3.693, 8.451, 16.464], [4.218, 7.929, 20.571], [9.624, 4.354, 22.71], [3.001, 4.356, 24.181], [0.567, 0.852, 24.23], [5.971, 9.344, 15.298], [2.965, 6.101, 22.223], [9.964, 4.013, 14.041], [8.215, 6.102, 22.225], [8.088, 6.271, 20.138], [8.224, 2.618, 22.225], [0.248, 9.602, 22.411], [6.418, 7.795, 17.179], [9.424, 0.882, 20.638], [1.715, 2.606, 23.803], [8.254, 7.855, 24.176], [9.889, 9.883, 18.783], [5.813, 7.862, 24.24], [10.124, 8.59, 15.213], [5.056, 4.255, 18.579], [1.599, 5.546, 15.411], [6.354, 5.678, 19.282], [4.377, 4.358, 22.71], [6.966, 2.61, 23.807], [5.494, 9.606, 22.418], [6.923, 0.751, 20.355], [6.618, 2.87, 18.884], [4.004, 3.789, 16.032], [4.586, 9.615, 18.709], [4.226, 4.089, 20.32], [7.161, 10.308, 17.941], [0.563, 7.855, 24.235], [5.288, 7.565, 18.885], [5.817, 0.858, 24.233], [9.629, 7.853, 22.707], [5.81, 4.358, 24.239], [8.256, 9.677, 20.114], [4.383, 0.86, 22.706], [3.002, 7.855, 24.178], [6.961, 6.107, 23.81], [5.498, 2.61, 22.417], [8.196, 2.477, 20.124], [5.491, 6.11, 22.424], [3.089, 9.579, 20.141], [2.972, 9.605, 22.222], [10.604, 7.755, 18.495], [2.616, 6.78, 16.772], [1.836, 3.256, 18.173], [1.714, 9.602, 23.802], [0.889, 0.864, 17.222], [8.224, 9.605, 22.223], [2.67, 2.752, 20.042], [0.56, 4.354, 24.236], [9.634, 0.854, 22.705], [6.964, 9.607, 23.804], [4.16, 0.95, 20.539], [1.373, 6.074, 18.287], [1.71, 6.102, 23.807], [9.434, 7.923, 20.52], [5.507, 0.922, 18.946], [1.027, 9.601, 11.796], [1.681, 8.562, 19.375], [2.579, 0.928, 13.07], [6.983, 8.086, 19.912], [3.761, 4.438, 13.151], [1.648, 0.868, 19.786], [9.795, 8.578, 13.304], [8.933, 8.355, 17.202], [2.628, 2.098, 16.489], [4.29, 9.509, 15.24], [7.501, 9.155, 13.18], [10.528, 1.419, 13.618], [3.758, 9.044, 13.621], [1.234, 9.75, 14.752], [3.842, 6.166, 15.148], [1.23, 0.107, 13.228], [3.25, 4.65, 14.769], [7.425, 9.08, 16.722], [10.04, 4.299, 16.768], [6.133, 0.15, 12.691], [10.356, 5.082, 15.349], [4.153, 2.31, 18.282], [0.982, 8.007, 16.688], [1.823, 3.133, 14.71], [4.147, 6.061, 18.014], [10.728, 0.908, 18.726]]}, "run_times": ["melt and quench of 2 cells with the learned potential PET-MAD, 64 runs (170 atoms): 2,165 to 5,495 s each on 4 vCPUs (AMD EPYC, Intel Xeon).", "r²SCAN relaxation, 128 runs (170 atoms): 115 to 897 s each on 16 vCPUs (AMD EPYC, Intel Xeon).", "HSE06 single point, 4 runs (170 atoms): 672 to 1,406 s each on 16 vCPUs (AMD EPYC, Intel Xeon)."]}